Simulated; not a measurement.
{"formula": "Sr2YTaO6", "space_group": "P2_1/c", "property": "doping limits", "method": {"name": "r²SCAN supercells of the charged native defects, at one k-point, corrected for their size, and set against HSE06's band edges", "program": "VASP 6.6.1, with our DFT code for the band edges and the permittivity, and pydefect 0.10.1 for the correction", "known_error": "Where two crystals' limits differed by 0.75 eV or more, the one with the lower value had reached the higher measured carrier density in 26 of 26 p-type pairs, mostly against three oxides, and 36 of 47 n-type ones, and in wide gaps the limits can be too hopeful by 0.7 eV or more."}, "notes": ["The limits are from vacancies of Sr, Y, Ta and O; interstitial Sr, Y, Ta and O; the antisites O on Sr, O on Y, O on Ta, Sr on O, Y on O, Y on Sr, Ta on O, Ta on Sr, Ta on Y, Sr on Y, Sr on Ta and Y on Ta. Net charges are in brackets, with any spin. With its electrons paired, each is taken at its usual charges, or, if it has none, at growing charges of both signs, up to one that is too great for it, and beyond 4 only as far as its ions' full charges lead. Unpaired electrons are tried where one of those states has a level for them. A listed state needn't be the defect's stable one anywhere in the gap, and at a high charge may include carriers that the host traps beside it. The supercell has 80 atoms, and its images lie 11.6 Å apart. There, at one mean-value k-point, away from Γ, VASP relaxed 140 defect structures with PBEsol, and then, with r²SCAN, each defect's best at each charge that it held. A relaxation stops, often at its first step in the second functional, once it is predicted to gain under 4 meV more in the first or 8 meV in the second, and that gain is counted. One that runs out of steps may have up to 50 meV left. The size correction (after Kumagai and Oba) uses a static permittivity of 24 to 29 by axis.", "A limit is the Fermi level at which the first of these native defects costs nothing, and says nothing of whether a dopant dissolves or is shallow.", "The remaining notes are on the crystal's structure and ground state.", "In a wide-gap oxide of Ti, V, Nb, Ta, Mo or W, the gap in r²SCAN is typically 0 to 15% below the measured edge of absorption, by our tests."], "values": {"host_band_gap_eV": 5.47, "p_type_limit_above_valence_band_eV": 1.56, "n_type_limit_below_conduction_band_eV": null, "growth_for_these_limits": "the best for each doping", "are_only_lower_bounds": true}, "structure": {"cell": {"a": 5.808, "b": 5.883, "c": 10.069, "beta": 125.03}, "sites": [["Sr", "4e", 0.258, 0.0362, 0.7497], ["Y", "2a", 0, 0, 0], ["Ta", "2d", 0.5, 0, 0.5], ["O", "4e", 0.1848, 0.0237, 0.2655], ["O", "4e", 0.2678, 0.6973, 0.041], ["O", "4e", 0.3502, 0.226, 0.0447]], "relaxed_in": "r²SCAN", "starting_structure": "a measured one from the Crystallography Open Database"}, "ground_state": {"method": "r²SCAN", "program": "our DFT code", "energy_above_hull_meV_per_atom": 0, "magnetic_order": "none"}, "notes_on_the_results": {"notes": ["Aligned by the mean electrostatic potential, HSE06's valence-band top lies 0.76 eV below r²SCAN's, and its conduction-band bottom 0.29 eV above r²SCAN's, whose gap is 4.42 eV with the supercell's settings. These values leave out spin–orbit coupling, which narrows the ground state's gap by 0.05 eV. HSE06 can make a gap this wide too narrow, and both limits too hopeful. In our tests the limits were up to 0.7 eV too hopeful in main-group oxides and nitrides, and the gaps fell shortest in salts, while those of titanates and a tantalate were about right. The chemical potentials are bounded by the crystal's competing phases, calculated in our DFT code with r²SCAN at 0 K, and by O₂ at 1000 K and 1 bar, with free energies from CODATA and the NIST-JANAF tables. Any lower form of its own formula is ignored.", "p-type limit: 1.56 eV, counted from the valence-band top into the gap. With the Fermi level there, Ta on Y (2+) costs nothing. This is in the growth that favours p-type doping most, with chemical potentials, counted from the elements at 0 K, of −4.85 eV for Sr, −8.07 eV for Y, −10.33 eV for Ta and −1.10 eV for O, in equilibrium with O₂ gas at 1000 K and 1 bar, solid SrO from the Materials Project and solid SrY₂O₄ from the Materials Project.", "In that growth, with the Fermi level at the valence-band top, the formation energies, in the order in which the donors would pin it, are −3.11 eV for Ta on Y (2+), −1.12 eV for Y on Sr (+), −2.10 eV for the O vacancy (2+), −1.48 eV for Ta on Sr (3+), −1.95 eV for interstitial Ta (5+), −2.66 eV for Ta on O (7+), −1.04 eV for Y on O (5+), −0.67 eV for Sr on O (4+), −0.43 eV for interstitial Y (3+), 0.36 eV for Ta on O (6+, spin 1/2), 1.38 eV for interstitial Ta (4+, spin 1/2), 1.09 eV for interstitial Sr (3+, spin 1/2), 1.60 eV for Y on O (4+, spin 1/2), 1.00 eV for interstitial Sr (2+), 2.72 eV for Ta on O (5+), 2.63 eV for Sr on O (3+, spin 1/2), 1.41 eV for the O vacancy (+, spin 1/2), 5.72 eV for Ta on O (4+, spin 1/2), 2.96 eV for Ta on Sr (2+, spin 1/2), 1.67 eV for Ta on Y (+, spin 1/2), 5.05 eV for Y on O (3+), 4.12 eV for interstitial Y (2+, spin 1/2), 4.33 eV for O on Y (2+, spin 1/2), 9.33 eV for Ta on O (3+), 6.61 eV for Sr on O (2+), 9.44 eV for Y on O (2+, spin 1/2), 5.31 eV for O on Sr (+, spin 1/2), 5.69 eV for O on Y (+), 13.59 eV for Ta on O (2+, spin 1/2), 7.72 eV for O on Ta (+, spin 1), 14.36 eV for Y on O (+) and 18.23 eV for Ta on O (+). Where a defect costs more at a greater charge, by these energies it never takes that charge with the Fermi level in the gap. For a lower form of Y on O (5+) and a lower form of Ta on O (7+) there is only a rough estimate from PBEsol, by which each would pin the Fermi level later. Ta on Y (2+) has 6 O at 2.02 Å, where Y had 6 O at 2.24 Å.", "n-type limit: not settled, since the atoms didn't settle around one form of O on Y (5−), which might pin first. The structures that did settle put it at 0.34 eV or more, counted from the conduction-band bottom into the gap. With the Fermi level at that value, the Y vacancy (3−), Sr on Y (−) and Y on Ta (2−) cost nothing. This is with chemical potentials, counted from the elements at 0 K, of −1.11 eV for Sr, −2.22 eV for Y, 0.00 eV for Ta and −5.04 eV for O, in equilibrium with elemental Ta.", "In that growth, with the Fermi level at the conduction-band bottom, the formation energies, in the order in which the acceptors would pin it, are −1.01 eV for the Y vacancy (3−), −0.34 eV for Sr on Y (−), −0.67 eV for Y on Ta (2−), −0.44 eV for the Sr vacancy (2−), 0.53 eV for O on Y (5−), 0.89 eV for O on Sr (4−), 0.94 eV for Sr on Ta (3−), 1.81 eV for the Ta vacancy (5−), 0.76 eV for interstitial O (2−), 3.72 eV for O on Ta (7−), 2.90 eV for O on Y (4−, spin 1/2), 5.98 eV for O on Ta (6−, spin 1/2), 3.10 eV for O on Sr (3−, spin 1/2), 5.06 eV for the Ta vacancy (4−, spin 1/2), 7.43 eV for O on Ta (5−), 5.10 eV for O on Y (3−), 4.17 eV for the Y vacancy (2−, spin 1/2), 10.34 eV for O on Ta (4−, spin 1/2), 5.44 eV for O on Sr (2−), 8.26 eV for Ta on O (3−), 3.42 eV for interstitial O (−, spin 1/2), 3.56 eV for Y on Ta (−, spin 1/2), 10.90 eV for Y on O (3−), 8.14 eV for Ta on O (2−, spin 1/2), 8.66 eV for O on Y (2−, spin 1/2), 13.23 eV for O on Ta (3−), 10.27 eV for Y on O (2−, spin 1/2), 10.87 eV for Sr on O (2−), 15.99 eV for O on Ta (2−, spin 1/2), 8.57 eV for Ta on O (−), 10.19 eV for Y on O (−), 12.53 eV for O on Y (−) and 19.56 eV for O on Ta (−, spin 1). Where a defect costs more at a greater charge, by these energies it never takes that charge with the Fermi level in the gap. For a lower form of O on Ta (7−) there is only a rough estimate from PBEsol, by which it would pin the Fermi level later. Around the Y vacancy (3−), its 6 nearest O (at first 2.24 Å away) move about 0.1 Å outwards.", "O on Sr (2+), O on Y (3+), O on Ta (3+) and O on Ta (2+) are left out, since each doesn't hold that charge here, and takes electrons from the valence band or from distant atoms. Sr on O (4−), Sr on O (−) and Sr on O (3−) are left out, since each doesn't hold that charge here, and gives electrons to the conduction band or to distant atoms. Sr on Ta (2−) is left out, since it gave no energy, so a limit may in truth lie deeper in the gap. Whether a defect holds a charge was tested only in PBEsol or r²SCAN, so a state that is left out might be held with the Fermi level between r²SCAN's band edge and HSE06's. One of the runs for each of O on Ta (3−) and O on Ta (5−) gave no usable energy, so a cheaper form may have been missed. A hole or an electron in a wide orbital that is made of a band's own states is taken to move with that band's edge from r²SCAN to HSE06. The formation energies above include that change, which is 0.76 eV for interstitial Sr (3+, spin 1/2), 0.76 eV for O on Sr (+, spin 1/2), 0.76 eV for the Y vacancy (2−, spin 1/2), 1.16 eV for Sr on O (2−), 0.58 eV for Y on O (−) and 0.58 eV for Y on O (3−)."]}, "run_times": {"this_property": ["Our DFT code, r²SCAN single point (20 atoms, 36 k-points): 21 s on 4 vCPUs (Intel Xeon).", "Our DFT code, HSE06 single point with band energies (20 atoms, 24 k-points, bands at 4 k-points): 85 s on 16 vCPUs (AMD EPYC).", "Our DFT code, r²SCAN single point with band energies (20 atoms, 64 k-points, bands at 4 k-points): 37 s on 4 vCPUs (Intel Xeon).", "Our DFT code, r²SCAN DFPT Γ-point phonons, permittivity and Born charges with their ground state (20 atoms, 36 k-points, further k-points of its own for the field's response): 33 s on 16 vCPUs (AMD EPYC).", "pydefect, finite-size charge corrections, 205 runs: 1 to 3 s each on 4 vCPUs, summing to 6.9 min.", "Its runs, timed or not, include those on the perfect crystal, and any on an element, but not those behind its hull of competing phases."]}}